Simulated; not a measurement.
{"material": "amorphous Al₆₄Hf₃₆ oxynitride with 31% N", "family": "amorphous high-κ oxides", "design": {"base": "Al", "second": "Hf", "second_percent": 36, "third": null, "third_percent": 0, "fourth": null, "fourth_percent": 0, "nitrogen": 31}, "nominal_atomic_percent": {"Al": 26.07, "Hf": 14.67, "N": 18.37, "O": 40.89}, "method": "One cell of this glass, which learned potentials quenched from the melt and DFT then relaxed. One cell's values scatter about the glass's. Springs kept the hot anions from pairing. So fast a quench leaves more disorder than a real glass has, and the composition may really crystallise or unmix. VASP then calculated the cells in r²SCAN+rVV10 at one k-point, without spin. A cell counts as relaxed if no force is over 0.15 eV/Å. A learned potential proposes how the ions follow a strain or a field, and directions in which it slides are pinned. That can leave one cell's modulus a fifth too high. The moduli are Voigt's averages, an upper bound. Neighbours are counted within 1.32 times the cation's usual distance to its three nearest anions, and their means are over the cations. The mean bond length averages each kind of bond's median. The formation energy is from the elements' crystals and molecules, whose runs had their own cutoff and k-meshes, with no correction. The electrons' responses are plain r²SCAN's. The spectrum is of independent electrons on a finer mesh, with the empty bands raised by HSE06's shift. Tauc's line is fitted where α is 30,000 to 200,000 per cm, and no gap is given where it ends well below the cells' lowest transitions. The index is at 633 nm, from ε∞ in a finite field, with that spectrum's dispersion.", "check_against_measurements": {"summary": "Against measurements on dense films and bulk glasses of oxides and oxynitrides, this method's mean error, and its root-mean-square error in a change, were: density 1% low and 5% (45 cases); Young's modulus 18% low and 21% (29 cases); index 1% high and 3% (34 cases); dielectric constant κ 3% low and 37% (76 cases); Tauc gap 13% low and 23% (31 cases, and 1 with no value). Over amorphous materials of all sorts, they were 1% high and 2% for 50 bond lengths, and 1% high and 13% for 53 coordination numbers. No formation energy or thermal conductivity was compared.", "properties": {"density": {"bar": "met", "least_change_taken_as_resolved": "12%"}, "Young's modulus": {"bar": "missed, with an error in a change of 21% (23% among films), against a bar of 11% and 64% for predicting no change", "least_change_taken_as_resolved": "26%"}, "refractive index": {"bar": "missed, with an error in a change of 4.1% among films, against a bar of 3.5% and 19% for predicting no change", "least_change_taken_as_resolved": "7%"}, "dielectric constant κ": {"bar": "missed, with an error in a change of 37% (45% among films), against a bar of 15% and 90% for predicting no change", "least_change_taken_as_resolved": "57%"}, "Tauc gap": {"bar": "missed, with an error in a change of 23%, against a bar of 9% and 39% for predicting no change", "least_change_taken_as_resolved": "26%"}, "mean bond length": {"bar": "missed, with an error in a change of 2.7% among films, against a bar of 2% and 22% for predicting no change", "least_change_taken_as_resolved": "4%"}, "mean coordination number": {"bar": "missed, with an error in a change of 13% (15% among films), against a bar of 10% and 69% for predicting no change", "least_change_taken_as_resolved": "17%"}}}, "atoms_in_the_cell": {"Al": 27, "Hf": 15, "N": 19, "O": 42}, "density_g_per_cm3": 6.164, "youngs_modulus_gpa": 184.647, "mean_coordination": 5.0, "mean_bond_length_angstrom": 1.959, "formation_energy_ev_per_atom": -2.762, "static_dielectric_constant": 14.526, "refractive_index": 2.055, "tauc_gap_ev": 4.125, "bulk_modulus_gpa": 154.41, "shear_modulus_gpa": 70.98, "electronic_dielectric_constant": 4.073, "hse06_gap_between_levels_at_gamma_ev": 4.3, "failures": [], "structure_from_the_learned_potential": {"cubic_cell_side_angstrom": 10.545, "positions_angstrom": {"Al": [[4.314, 4.229, 5.794], [8.1, 10.161, 0.139], [4.462, 9.185, 7.0], [8.201, 10.235, 3.381], [1.451, 3.313, 1.272], [3.666, 8.641, 9.79], [10.057, 5.716, 0.436], [3.157, 9.941, 4.356], [7.023, 9.54, 8.056], [9.784, 4.251, 3.242], [3.43, 6.807, 5.296], [9.533, 4.752, 8.348], [2.494, 5.873, 10.544], [3.098, 2.048, 3.932], [10.05, 1.318, 1.849], [5.592, 10.519, 2.728], [4.395, 3.483, 1.397], [8.37, 6.208, 5.816], [1.441, 3.937, 5.552], [9.297, 8.815, 5.862], [6.596, 5.648, 7.682], [1.167, 3.189, 8.629], [6.255, 7.46, 10.367], [0.311, 0.833, 4.703], [0.814, 6.822, 4.451], [3.101, 1.413, 6.834], [1.479, 9.216, 6.643]], "Hf": [[3.867, 7.738, 2.441], [6.597, 4.542, 3.894], [7.164, 4.856, 0.634], [5.259, 1.147, 9.617], [4.63, 4.319, 9.243], [8.566, 7.291, 2.524], [6.127, 7.957, 5.044], [8.198, 2.256, 9.583], [1.756, 6.094, 7.788], [9.055, 3.004, 6.299], [9.714, 8.166, 9.105], [0.835, 8.587, 1.674], [3.089, 0.565, 1.323], [6.085, 1.161, 5.66], [0.992, 0.397, 9.525]], "N": [[9.758, 2.785, 8.318], [6.399, 3.13, 9.752], [7.511, 6.429, 4.194], [2.998, 10.143, 6.297], [3.0, 2.836, 5.555], [9.927, 7.585, 0.575], [8.993, 5.3, 1.982], [7.198, 0.49, 9.217], [10.485, 6.262, 8.809], [2.872, 9.453, 2.512], [6.02, 3.95, 2.092], [10.48, 7.918, 3.285], [6.162, 5.868, 9.46], [2.937, 2.672, 2.224], [2.789, 10.237, 10.052], [2.48, 4.565, 8.941], [8.213, 4.816, 7.038], [6.089, 9.72, 6.328], [5.122, 0.531, 1.087]], "O": [[6.864, 0.745, 3.712], [0.597, 4.371, 7.073], [1.758, 7.563, 6.014], [8.911, 4.536, 10.067], [7.059, 7.077, 6.726], [3.989, 2.626, 10.336], [5.156, 4.635, 7.307], [0.067, 2.917, 2.33], [2.849, 7.178, 9.165], [4.765, 1.507, 7.481], [3.968, 5.089, 0.637], [4.913, 5.658, 4.688], [8.668, 9.047, 7.476], [1.095, 2.359, 10.345], [0.228, 2.451, 5.348], [4.069, 8.362, 4.522], [2.517, 6.673, 3.706], [1.781, 1.62, 7.979], [9.649, 0.655, 3.447], [8.163, 9.475, 1.8], [5.813, 8.774, 3.033], [4.741, 8.043, 0.504], [9.724, 10.09, 9.898], [7.514, 8.545, 9.678], [8.488, 3.695, 4.338], [7.858, 1.496, 6.347], [0.491, 4.978, 4.35], [0.762, 0.212, 1.256], [0.119, 9.951, 5.729], [6.969, 6.797, 1.269], [1.891, 0.729, 4.042], [4.978, 9.324, 8.714], [4.405, 0.721, 4.012], [8.11, 8.994, 4.595], [0.854, 9.135, 8.271], [8.642, 1.397, 0.823], [2.301, 7.309, 1.096], [5.689, 3.171, 5.121], [9.861, 7.125, 5.811], [4.459, 7.452, 6.665], [2.747, 5.279, 6.044], [1.116, 4.972, 0.787]]}}, "structure_relaxed_by_dft": {"cubic_cell_side_angstrom": 10.538, "positions_angstrom": {"Al": [[4.31, 4.235, 5.782], [8.091, 10.159, 0.138], [4.46, 9.177, 7.008], [8.201, 10.231, 3.386], [1.456, 3.326, 1.284], [3.652, 8.628, 9.799], [10.044, 5.725, 0.422], [3.152, 9.923, 4.343], [7.027, 9.539, 8.038], [9.772, 4.248, 3.236], [3.422, 6.808, 5.291], [9.526, 4.751, 8.339], [2.489, 5.869, 10.527], [3.116, 2.048, 3.935], [10.047, 1.325, 1.855], [5.593, 10.496, 2.733], [4.394, 3.485, 1.39], [8.371, 6.195, 5.813], [1.434, 3.936, 5.548], [9.296, 8.806, 5.847], [6.595, 5.639, 7.67], [1.175, 3.181, 8.643], [6.249, 7.457, 10.349], [0.326, 0.827, 4.695], [0.801, 6.811, 4.444], [3.095, 1.419, 6.834], [1.48, 9.213, 6.645]], "Hf": [[3.869, 7.701, 2.437], [6.602, 4.527, 3.896], [7.163, 4.853, 0.633], [5.258, 1.14, 9.628], [4.62, 4.318, 9.231], [8.541, 7.304, 2.523], [6.117, 7.935, 5.038], [8.202, 2.251, 9.577], [1.733, 6.1, 7.767], [9.063, 2.993, 6.303], [9.694, 8.17, 9.097], [0.84, 8.586, 1.668], [3.074, 0.571, 1.329], [6.066, 1.164, 5.661], [0.987, 0.395, 9.517]], "N": [[9.777, 2.79, 8.324], [6.39, 3.123, 9.764], [7.514, 6.418, 4.191], [3.001, 10.141, 6.29], [2.998, 2.837, 5.56], [9.913, 7.593, 0.582], [8.983, 5.3, 1.977], [7.196, 0.492, 9.206], [10.468, 6.258, 8.824], [2.879, 9.433, 2.506], [6.022, 3.945, 2.09], [10.468, 7.924, 3.279], [6.159, 5.864, 9.444], [2.944, 2.694, 2.237], [2.77, 10.215, 10.061], [2.475, 4.563, 8.927], [8.202, 4.8, 7.026], [6.086, 9.71, 6.326], [5.113, 0.526, 1.093]], "O": [[6.858, 0.73, 3.728], [0.583, 4.398, 7.055], [1.757, 7.562, 6.008], [8.898, 4.531, 10.052], [7.061, 7.07, 6.721], [3.979, 2.62, 10.322], [5.157, 4.626, 7.293], [0.074, 2.921, 2.34], [2.84, 7.164, 9.153], [4.761, 1.511, 7.468], [3.97, 5.093, 0.632], [4.917, 5.675, 4.678], [8.669, 9.055, 7.457], [1.12, 2.348, 10.356], [0.243, 2.439, 5.355], [4.061, 8.353, 4.513], [2.509, 6.658, 3.701], [1.782, 1.622, 7.977], [9.649, 0.656, 3.451], [8.149, 9.487, 1.797], [5.82, 8.745, 3.032], [4.737, 8.023, 0.505], [9.709, 10.097, 9.888], [7.511, 8.538, 9.656], [8.489, 3.69, 4.348], [7.839, 1.508, 6.368], [0.483, 4.971, 4.345], [0.761, 0.218, 1.262], [0.125, 9.945, 5.725], [6.977, 6.799, 1.249], [1.903, 0.73, 4.02], [4.96, 9.332, 8.722], [4.406, 0.707, 4.021], [8.111, 8.972, 4.579], [0.856, 9.126, 8.272], [8.641, 1.412, 0.83], [2.301, 7.299, 1.092], [5.664, 3.168, 5.101], [9.86, 7.116, 5.806], [4.45, 7.447, 6.663], [2.747, 5.273, 6.031], [1.107, 4.974, 0.773]]}}, "run_times": ["melt and quench on the learned potential PET-MAD-S 1.6 (with VASP's single points, to correct its pressure), 6 runs (101 to 103 atoms): 4,886 to 5,240 s each on 4 vCPUs (AMD EPYC).", "r²SCAN+rVV10 relaxation in VASP, 6 runs (101 to 103 atoms): 230 to 739 s each on 16 vCPUs (AMD EPYC, Intel Xeon).", "r²SCAN response to a field in VASP, 4 runs (101 to 103 atoms): 1,031 to 1,558 s each on 16 vCPUs (AMD EPYC).", "r²SCAN+rVV10 force constants in VASP, 4 runs (101 to 103 atoms): 389 to 838 s each on 16 vCPUs (AMD EPYC, Intel Xeon).", "r²SCAN+rVV10 elastic constants in VASP, 6 runs (101 to 103 atoms): 599 to 1,232 s each on 16 vCPUs (AMD EPYC, Intel Xeon).", "HSE06 levels in VASP, 4 runs (101 to 103 atoms): 101 to 220 s each on 16 vCPUs (AMD EPYC, Intel Xeon).", "r²SCAN optical spectrum in VASP, 4 runs (101 to 103 atoms): 435 to 593 s each on 16 vCPUs (AMD EPYC, Intel Xeon)."]}